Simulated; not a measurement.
{"formula": "Ag2CdSiSe2S2", "space_group": "C2", "property": "point defect", "of": {"defect": "Cd vacancy"}, "method": {"name": "HSE06 supercell at one k-point, with the atoms held where r²SCAN left them after a search in PBEsol, and corrected for its size", "program": "VASP 6.6.1, with our DFT code for the band gap and the permittivities, and pydefect 0.10.1 for the correction"}, "notes": ["Charges from +2 to −2 were calculated, in a supercell of 48 atoms whose images lie 10.8 Å apart. There, at one mean-value k-point, away from Γ, VASP relaxed 31 defect structures with PBEsol, and then, with r²SCAN, the best at each charge that the defect held. A relaxation stops, often at its first step in the second functional, once it is predicted to gain under 4 meV more in the first or 8 meV in the second, and that gain is counted. One that runs out of steps may have up to 50 meV left. The size correction (after Kumagai and Oba) uses a static permittivity of 8.7 to 10.2 by axis.", "At a charge of 0 or above, the vacancy's holes can bond the anions around it in many ways. So further starting structures brought those anions together, or moved one towards the empty site. The most promising new structures, if any, were also relaxed in r²SCAN, and count where it finds them clearly lower. A still lower one isn't ruled out.", "Only the nearest neighbours are listed, so longer bonds may be left out.", "The remaining notes are on the crystal's structure and ground state.", "r²SCAN puts Cu's and Ag's filled d levels too high, so such a compound's gap is typically 0.6 to 1.1 eV too narrow, and can close."], "caution": "Some of these results are doubtful; see the notes after them.", "values": {"host_band_gap_eV": 1.72, "stable_charges": [0, -2], "further_charges_may_be_stable": true, "transition_levels": [{"charges": "0/-2", "above_valence_band_eV": 0.56, "below_conduction_band_eV": 1.16}]}, "structure": {"cell": {"a": 13.061, "b": 5.675, "c": 5.685, "beta": 115.06}, "sites": [["Ag", "4c", 0.2498, 0, 0.2875], ["Cd", "2a", 0, 0.5184, 0], ["Si", "2b", 0, 0.0255, 0.5], ["Se", "4c", 0.1207, 0.7959, 0.8344], ["S", "4c", 0.1065, 0.2337, 0.3819]], "relaxed_in": "r²SCAN", "starting_structure": "a calculated one from the Open Quantum Materials Database"}, "ground_state": {"method": "r²SCAN", "program": "our DFT code", "energy_above_hull_meV_per_atom": 33, "magnetic_order": "none"}, "notes_on_the_results": {"notes": ["VASP then ran HSE06 on five of the defect's structures and on the perfect cell, with the atoms held. Those are the states that were stable in r²SCAN or might become so, and the hybrid hasn't tested any other charge. The valence-band top is the perfect cell's highest level, moved by r²SCAN's step from its k-point to the true top, and the gap of 1.7 eV is HSE06's by our DFT code.", "A carrier is widely spread in the hybrid. In so small a cell its exchange with itself and the size correction then make its level too deep, so that isn't settled.", "A charge of +1 isn't counted, since its last carriers are probably the band's own, which only so small a cell holds near the defect.", "As the Fermi level rises through the gap, the defect's charge seems to go from +1 to 0, then −2. (+1/0) isn't settled, and came out 0.01 eV above the valence-band top and 1.71 eV below the conduction-band bottom. (0/−2) lies 0.56 eV above the valence-band top and 1.16 eV below the conduction-band bottom. It takes more than one electron at once, but there the charge −1 lies 0.01 eV higher, so near that a negative U isn't shown.", "Counting from the valence-band top, the study from r²SCAN's energies, in the same gap, has (0/−2) at 0.52 eV.", "At a charge of −2, its 2 nearest S (at first 2.59 Å away) move about 0.1 Å inwards, and its 2 nearest Se (at first 2.67 Å away) move about 0.2 Å inwards. At a charge of 0, one Se atom nearby moves 1.0 Å towards the site, and then has 1 Si at 2.41 Å, 1 Se at 2.43 Å and 1 Ag at 2.70 Å, while one other Se atom moves 1.0 Å towards the site. At a charge of +1, with one unpaired electron, one Se atom nearby moves 1.0 Å towards the site, and then has 1 Si at 2.41 Å, 1 Se at 2.42 Å and 1 Ag at 2.71 Å, while one other Se atom moves 1.0 Å towards the site.", "At a charge of +1 a carrier has a wide orbital, which in so small a cell gains up to 0.11 eV too much by exchange with itself, so it may be bound that much less."], "on_the_method": {"known_error": "This sort of defect wasn't checked systematically, but donors' levels deeper than 0.1 eV were 0.3 eV from measured ones on average, and anion vacancies' 0.5 eV."}}, "run_times": {"this_property": ["Our DFT code, r²SCAN single point (8 atoms, 48 k-points): 9 s on 4 vCPUs (Intel Xeon 6975P-C).", "Our DFT code, HSE06 single point with band energies (8 atoms, 75 k-points, bands at 2 k-points): 75 s on 16 vCPUs (AMD EPYC).", "Our DFT code, r²SCAN single point with band energies (8 atoms, 5×5×5 k-mesh, bands at 4 k-points): 21 s on 4 vCPUs (AMD EPYC).", "Our DFT code, r²SCAN DFPT Γ-point phonons, permittivity and Born charges with their ground state (8 atoms, 128 k-points, further k-points of its own for the field's response): 4.7 min on 16 vCPUs (Intel Xeon).", "pydefect, finite-size charge corrections, 32 runs: 2 to 3 s each on 4 vCPUs (AMD EPYC), summing to 84 s.", "Its runs, timed or not, include those on the perfect crystal, and the semilocal search for the defect's structures."]}}